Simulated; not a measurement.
{"step": "CHCHCCH* → CHCHCC* + H*", "face": "CoSi₂(110)", "about": "Part of a network of reactions for the thermal atomic layer deposition of CoSi2 on itself. The slab was cut from the crystal at rev-vdW-DF2's lattice (a = 5.349 Å), and is 7.6 Å thick, with its lowest 60% of atoms held and Co and Si outermost. In rev-vdW-DF2 its surface energy is 16% above that of the lowest face that was tried, (111), at chemical potentials midway between those of the film's equilibria with its two neighbouring solids. In rev-vdW-DF2's tests of this slab with Cl, CO and an adatom, a finer k-mesh than the energies' moved an energy of adsorption by up to 0.03 eV (1.8%), a wider cell (where the site was the same) by 0.02 eV (1.3%), and more held layers by 0.03 eV (1.8%), where the percentages are of those energies' mean size.", "method": "Plane-wave PAW DFT in our DFT code. rev-vdW-DF2 made the structures and vibrations, from starts that learned potentials proposed, and r²SCAN+rVV10, optB88-vdW and RPBE are single points on those structures. optB88-vdW is close kin to rev-vdW-DF2, so their agreement shows little, and RPBE has no dispersion, so it binds large fragments too weakly. A star marks what is adsorbed. Each fragment is alone in its cell on a clean face, where a film that grows is crowded and rough. Energies are electronic, with no zero-point energy unless they say so. The slab is Co30Si60, with its lowest 54 atoms held, in a cell of 1.21 nm² by 25 Å, with a dipole correction. Its k-mesh is 2×2 shifted for structures and 3×3 shifted for energies, which are extrapolated from a Gaussian smearing of 0.2 eV. Each energy had a search for lower electronic states. rev-vdW-DF2's also tested for a magnet, and the other methods have spin only where it found one. Wavenumbers are with the slab held still, so by the reduced mass the stretch of a bond to one of its atoms is too low, by up to about half where that atom is much the lighter. Reactants and products are each at their lowest found, and apart, from runs that aren't among those timed here. Atoms count as bonded within 1.22 times the sum of their covalent radii plus 0.1 Å, and hollows of different stacking aren't told apart.", "search": "The learned potential PET-MAD began 18 scans and 40 guesses with the bonds half made, and refined the lowest, which it also tried at 24 other places. Another learned potential climbed from 32 copies of the lowest tops. DFT tried 4 of the lowest paths, and a lower one may exist. Moves between sites and conformers are taken to be faster than the step. One calculator jumped between all these structures, which is the likely cause of any warning on its trajectory's energy.", "known_errors": ["Against 15 barriers of small molecules on Ru, Rh, Ir and NiAl, derived from measurements (three are those of functionals that match molecular beams, one of them RPBE), the mean absolute error was 0.41 eV (46% of the mean size) in rev-vdW-DF2, 0.50 (55%) in r²SCAN+rVV10, 0.35 (39%) in optB88-vdW and 0.16 (18%) in RPBE. On average rev-vdW-DF2 put the 7 from the gas 0.56 eV (77%) too low, the 5 splittings on the surface 0.29 eV (31%) too low and the 3 recombinations 0.28 eV (22%) too high. In rev-vdW-DF2, 29 differences between them of over 0.2 eV (0.87 on average) were 58% off, and 86% had the right sign. So rev-vdW-DF2 missed our pass mark (0.2 eV and 25%, with differences under 50% off and 85% right in sign). RPBE met it. Trends between faces are barely tested. No measured case had a halogen, a precursor or a large ligand, or was on Mo or a silicide.", "A random 162 steps were searched again on PET-MAD alone, about three times as hard and from another seed. In rev-vdW-DF2 its top was over 0.1 eV lower (about 14% of a typical barrier) in 24, and that much higher in 11. Only 10 of the lower ones were converged saddles that lead to the products, and those were at most 0.5 eV lower.", "As a test of the program alone, VASP made r²SCAN+rVV10 single points on the same structures for 1099 steps of smaller fragments without spin. Its barriers differed from our DFT code's by a mean 0.004 eV (0.6% of their mean size), and by at most 0.03."], "outcome": "The top is a saddle that was converged on DFT's forces, with a negative curvature along its mode. DFT relaxations from its two sides gave the structures before and after it. Those could stop at 0.05 eV/Å, so either may be a shelf and no true minimum.", "top_above_the_reactants_eV": {"rev-vdW-DF2": 1.75, "r²SCAN+rVV10": 1.83, "optB88-vdW": 1.81, "RPBE": 1.82, "range": "0.08 eV, 4% of their mean size (0.08 eV without RPBE)"}, "reaction_energy_eV": {"rev-vdW-DF2": 0.9, "r²SCAN+rVV10": 0.87, "optB88-vdW": 0.98, "RPBE": 1.0, "range": "0.13 eV, 14% of their mean size (0.11 eV without RPBE)", "signs": "agree"}, "rates": {"about": "By transition-state theory, at kT/h over the highest in free energy of the top and the two sides, with no tunnelling, diffusion or count of equivalent paths. Where two fragments meet, a constant is per site, and is to be multiplied by both coverages. The adsorbate's atoms vibrate harmonically on a rigid slab, with imaginary modes and those under 50 cm⁻¹ raised to that, which understates the entropy of what is loosely bound.", "°C": [200, 300, 400], "forward": {"rev-vdW-DF2_zero_point_change_to_the_top_eV": -0.21, "rev-vdW-DF2_prefactor_over_the_top_at_300_°C_per_s": "1.8e+13", "log10_rate_constant_per_s": {"rev-vdW-DF2": [-3.3, -0.3, 1.8], "r²SCAN+rVV10": [-4.1, -1.0, 1.2], "optB88-vdW": [-3.9, -0.8, 1.4], "RPBE": [-4.0, -0.9, 1.3], "range": [0.8, 0.7, 0.6], "range_without_RPBE": [0.8, 0.7, 0.6]}}, "backward": {"rev-vdW-DF2_zero_point_change_to_the_top_eV": -0.1, "rev-vdW-DF2_prefactor_over_the_top_at_300_°C_per_s": "2.6e+13", "log10_rate_constant_per_s": {"rev-vdW-DF2": [5.3, 6.8, 7.9], "r²SCAN+rVV10": [4.2, 5.9, 7.1], "optB88-vdW": [5.6, 7.0, 8.1], "RPBE": [5.8, 7.2, 8.2], "range": [1.6, 1.3, 1.1], "range_without_RPBE": [1.4, 1.1, 1.0]}}}, "in_rev-vdW-DF2": {"apart": {"CHCHCCH*": "C to 1 Si; C to 1 Co and 1 Si (×2); C to 1 Co", "CHCHCC*": "C to 1 Co and 2 Si; C to 1 Si; C to 1 Co; C to 1 Co and 1 Si", "H*": "H to 1 Co and 1 Si"}, "along_the_path": {"before": {"eV_against_the_top_on_the_structures_mesh": -1.77, "parting_C1–H2_Å": 1.1, "bonded": "C to 1 Si; C to 1 Co and 1 Si (×2); C to 1 Co"}, "top": {"eV_against_the_top_on_the_structures_mesh": 0.0, "parting_C1–H2_Å": 1.66, "bonded": "C to 1 Si; H to 1 Co; C to 1 Co and 1 Si (×2); C to 1 Co"}, "after": {"eV_against_the_top_on_the_structures_mesh": -0.56, "parting_C1–H2_Å": 2.74, "bonded": "C to 2 Si; H to 1 Co and 1 Si; C to 1 Si; C to 1 Co; C to 1 Co and 1 Si"}}, "at_the_top": {"bonds_to_the_slab_Å": {"C1–Si(s)": [1.84], "H2–Co(s)": [1.7], "C3–Si(s)": [1.9], "C3–Co(s)": [2.37], "C4–Co(s)": [2.11], "C6–Si(s)": [1.9], "C6–Co(s)": [2.04]}, "own_bonds_Å": {"C1–C3": 1.36, "C3–C4": 1.44, "C4–H5": 1.1, "C4–C6": 1.43, "C6–H7": 1.09}, "bader_charge_e": -2.3, "bader_charges_e": {"C1": -0.79, "H2": -0.12, "C3": -0.67, "C4": -0.05, "H5": 0.06, "C6": -0.79, "H7": 0.05}, "work_function_eV": {"clean": 5.09, "with_it": 4.84}, "d_band_centre_of_the_bonded_atoms_when_clean_eV": -1.17, "largest_move_of_a_slab_atom_Å": 0.27, "wavenumbers_cm-1": "961i 151 212 283 346 418 429 453 528 585 703 794 885 909 1059 1095 1214 1299 1460 3028 3047", "structure_Å": "C1 0.00 0.00 1.29; H2 -1.37 0.93 1.12; C3 1.23 0.58 1.39; C4 2.11 1.50 2.05; H5 1.76 2.06 2.91; C6 3.46 1.68 1.60; H7 4.07 2.38 2.17; Si(s) -0.75 -1.08 0.01; Co(s) -2.59 0.44 0.05; Co(s) 2.24 2.28 0.09; Si(s) 1.91 -0.16 -0.22; Si(s) 4.23 0.71 0.16"}}, "run_times": ["a search for a fragment's poses with the learned potential PET-MAD (97 atoms): 843 s on 16 vCPUs (AMD EPYC).", "a search for a step's saddles with the learned potential PET-MAD (97 atoms): 780 s on 16 vCPUs (Intel Xeon).", "rev-vdW-DF2 search for a saddle and its ends in our DFT code, with the learned potential PET-MAD choosing the steps, 2 runs (97 atoms): 574 to 603 s each on 16 vCPUs (AMD EPYC).", "rev-vdW-DF2 relaxation of a slab in our DFT code (90 atoms): 25 s on 16 vCPUs (AMD EPYC).", "rev-vdW-DF2 single point on a slab in our DFT code, with a search for lower electronic states, 3 runs (90 to 97 atoms): 59 to 470 s each on 16 vCPUs (AMD EPYC, Intel Xeon).", "r²SCAN+rVV10 single point on a slab in our DFT code, with a search for lower electronic states, 2 runs (90 to 97 atoms): 132 to 159 s each on 16 vCPUs (AMD EPYC).", "optB88-vdW single point on a slab in our DFT code, with a search for lower electronic states, 2 runs (90 to 97 atoms): 106 to 154 s each on 16 vCPUs (Intel Xeon).", "RPBE single point on a slab in our DFT code, with a search for lower electronic states, 2 runs (90 to 97 atoms): 38 to 52 s each on 16 vCPUs (AMD EPYC).", "searches for saddles and their ends with a learned potential, and not DFT (97 atoms): 23 s on one shared H100.", "rev-vdW-DF2 force constants of an adsorbate by finite differences in our DFT code, 2 runs (97 atoms): 227 to 522 s each on 16 vCPUs (AMD EPYC, Intel Xeon)."]}